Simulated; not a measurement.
{"formula": "Nb5Rh4Ir", "space_group": "P4/mmm", "property": "Bader charges", "method": {"name": "r²SCAN, with Bader's analysis of the density", "program": "our DFT code", "known_error": "In our tests on over 100 crystals, our DFT code's and VASP's mean charges of an element differed by 0.01 e in the median, and by about 0.3 e at most, in perchlorates, where our DFT code's match a calculation with all the electrons."}, "notes": ["Sites are numbered by element in the order of the structure's list, and are given only where an element's atoms differ by 0.05 e or more.", "A Bader charge is not an oxidation state: in a salt it's usually smaller, and in an alloy it also counts how the atoms share the space.", "Our own script averages the atoms' charges, and gives any maximum of the density on a bond between two like atoms of a non-metal or metalloid to those atoms.", "Electrons between the atoms, as in an electride, count as an atom's unless the density has a maximum there.", "The values leave out spin–orbit coupling."], "values": {"mean_charges_e": {"Nb": 1.07, "Rh": -1.04, "Ir": -1.22}, "charges_of_unlike_sites_e": {"Nb1": 1.04, "Nb2": 1.04, "Nb3": 1.13}, "mean_basin_volumes_Å3": {"Nb": 13.4, "Rh": 17.7, "Ir": 18.9}}, "structure": {"cell": {"a": 2.853, "c": 19.25}, "sites": [["Nb", "1a", 0, 0, 0], ["Nb", "2g", 0, 0, 0.1996], ["Nb", "2g", 0, 0, 0.3998], ["Rh", "2h", 0.5, 0.5, 0.1], ["Rh", "2h", 0.5, 0.5, 0.299], ["Ir", "1d", 0.5, 0.5, 0.5]], "relaxed_in": "r²SCAN", "starting_structure": "a calculated one from the Alexandria database"}, "ground_state": {"method": "r²SCAN", "program": "our DFT code", "energy_above_hull_meV_per_atom": 37, "magnetic_order": "none"}, "run_times": {"this_property": ["Our DFT code, r²SCAN single point with Bader charges (10 atoms, 576 k-points): 41 s on 4 vCPUs (Intel Xeon)."]}}